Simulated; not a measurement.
{"formula": "Li4SrBr6", "space_group": "Cmcm", "property": "Bader charges", "method": {"name": "r²SCAN, with Bader's analysis of the density", "program": "our DFT code", "known_error": "In our tests on over 100 crystals, our DFT code's and VASP's mean charges of an element differed by 0.01 e in the median, and by about 0.3 e at most, in perchlorates, where our DFT code's match a calculation with all the electrons."}, "notes": ["Sites are numbered by element in the order of the structure's list, and are given only where an element's atoms differ by 0.05 e or more.", "A Bader charge is not an oxidation state: in a salt it's usually smaller, and in an alloy it also counts how the atoms share the space.", "Our own script averages the atoms' charges, and gives any maximum of the density on a bond between two like atoms of a non-metal or metalloid to those atoms.", "The remaining notes are on the crystal's structure and ground state.", "The gap of a halide in r²SCAN is typically 25 to 35% too narrow, by our tests."], "values": {"mean_charges_e": {"Li": 0.91, "Sr": 1.59, "Br": -0.88}, "charges_of_unlike_sites_e": {"Br1": -0.91, "Br2": -0.83, "Br3": -0.9, "Br4": -0.85}, "mean_basin_volumes_Å3": {"Li": 4.0, "Sr": 19.1, "Br": 37.8}}, "structure": {"cell": {"a": 4.057, "b": 12.987, "c": 19.857}, "sites": [["Li", "8f", 0, 0.0962, 0.1206], ["Li", "8f", 0, 0.362, 0.0383], ["Sr", "4c", 0, 0.8381, 0.25], ["Br", "4a", 0, 0, 0], ["Br", "4c", 0, 0.1644, 0.25], ["Br", "8f", 0, 0.2753, 0.584], ["Br", "8f", 0, 0.4499, 0.1571]], "relaxed_in": "r²SCAN", "starting_structure": "a calculated one from the Alexandria database"}, "ground_state": {"method": "r²SCAN", "program": "our DFT code", "energy_above_hull_meV_per_atom": 17, "magnetic_order": "none"}, "run_times": {"this_property": ["Our DFT code, r²SCAN single point with Bader charges (22 atoms, 80 k-points): 9 s on 16 vCPUs (AMD EPYC)."]}}